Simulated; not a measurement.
{"material": "an amorphous solid of 32.9% BaO, 13.3% Bi₂O₃, 53.8% SiO₂ by moles", "nominal_atomic_percent": {"Ba": 11.19, "Bi": 9.08, "O": 61.42, "Si": 18.3}, "how_its_cells_were_made": "The learned potential PET-MAD-S 1.6 cooled 6 melts of about 98 atoms (starting temperature 4000 to 4500 K) at 87 to 99 K/ps, with its pressure corrected to DFT's, to 45% of their starting temperature, and then to 300 K in a few ps. VASP, in r²SCAN+rVV10 without spin, then relaxed each glass's atoms and volume at 0 K. Springs kept the hot anions from pairing. So fast a quench leaves more disorder than a real glass has, and the composition may really crystallise or unmix.", "cell": "Number 6 of 6. One cell's values scatter about the glass's.", "atoms_in_the_cell": {"Ba": 11, "Bi": 10, "O": 62, "Si": 18}, "structure": {"method": "A learned potential's quench, last relaxed in r²SCAN+rVV10 by our DFT code.", "cubic_cell_side_angstrom": 11.676, "positions_angstrom": {"Ba": [[4.45, 10.55, 10.3], [9.49, 2.54, 0.45], [10.47, 1.6, 7.99], [1.29, 3.16, 10.54], [0.0, 3.98, 3.79], [5.98, 4.79, 7.25], [5.3, 1.51, 1.42], [0.1, 10.1, 11.54], [8.1, 8.26, 5.63], [3.11, 6.54, 5.27], [6.82, 0.73, 7.62]], "Bi": [[4.16, 10.27, 6.04], [2.81, 2.13, 7.18], [3.75, 9.86, 2.32], [3.28, 4.83, 1.44], [0.74, 10.1, 5.11], [2.7, 6.59, 9.51], [10.16, 11.61, 3.47], [8.01, 8.13, 9.74], [7.67, 10.1, 1.47], [7.66, 5.21, 3.22]], "O": [[6.88, 0.06, 11.65], [3.6, 11.3, 0.96], [0.9, 3.51, 7.88], [11.11, 5.69, 8.27], [8.94, 0.19, 1.83], [10.74, 9.26, 6.11], [11.07, 8.34, 2.73], [9.19, 11.17, 7.12], [9.14, 6.32, 10.01], [4.05, 7.68, 10.65], [1.8, 8.81, 1.52], [8.32, 5.58, 5.56], [5.93, 4.11, 4.4], [8.69, 4.65, 8.05], [8.95, 10.17, 11.17], [1.29, 0.65, 8.21], [2.95, 11.38, 4.03], [10.54, 4.07, 6.29], [1.81, 1.8, 5.2], [10.32, 3.8, 9.95], [11.3, 10.37, 8.51], [6.15, 4.0, 10.59], [9.78, 1.52, 4.95], [8.11, 3.03, 6.17], [1.45, 5.93, 11.35], [0.53, 11.17, 2.29], [4.02, 6.78, 1.56], [5.36, 8.92, 0.79], [7.17, 1.17, 4.54], [2.02, 1.75, 2.5], [10.77, 6.82, 0.72], [0.06, 4.26, 1.12], [3.37, 4.58, 3.55], [4.14, 6.69, 7.82], [1.11, 6.36, 2.31], [8.17, 10.36, 3.97], [5.32, 4.29, 1.38], [0.51, 1.15, 0.22], [1.81, 9.97, 6.97], [1.01, 5.51, 6.04], [5.03, 2.8, 8.58], [4.19, 0.39, 7.03], [6.27, 10.66, 5.69], [9.25, 8.65, 8.12], [7.07, 10.53, 9.35], [8.55, 3.32, 3.5], [9.8, 5.94, 3.06], [6.15, 6.44, 0.01], [1.57, 8.34, 4.15], [3.96, 2.39, 11.03], [4.15, 2.09, 3.93], [1.96, 10.09, 9.66], [7.82, 4.55, 1.0], [8.56, 7.98, 1.9], [5.48, 7.71, 5.88], [3.64, 4.72, 9.95], [11.09, 1.77, 2.56], [4.76, 9.31, 7.9], [3.87, 3.84, 5.97], [5.84, 11.09, 3.03], [6.69, 7.37, 8.16], [8.74, 0.94, 9.89]], "Si": [[7.97, 11.32, 10.47], [1.01, 8.0, 2.64], [5.28, 7.83, 7.49], [9.84, 5.13, 9.2], [6.84, 11.24, 4.28], [0.36, 5.8, 0.85], [1.26, 10.7, 8.36], [4.4, 3.64, 4.45], [6.42, 4.84, 0.29], [0.18, 4.76, 7.15], [2.7, 1.29, 3.94], [4.9, 7.45, 0.35], [4.68, 3.41, 10.03], [8.97, 4.44, 6.46], [0.68, 1.03, 1.81], [9.95, 7.25, 2.11], [10.08, 9.91, 7.5], [8.38, 2.26, 4.72]]}}, "density": {"method": "The volume that VASP's r²SCAN+rVV10 gave after the learned potential's quench.", "known_error": "It was 4% from the measured density (root mean square) in 45 oxide glasses and dense films.", "g_per_cm3": 5.32}, "thermal_conductivity": {"method": "Calculated by the harmonic theory of Allen and Feldman, in r²SCAN+rVV10 without spin, by our plane-wave PAW DFT code. That relaxed the cell's atoms again at its volume, to 0.003 eV/Å, and found its force constants by perturbation theory, at 500 eV and Γ. They were interpolated to 4×4×4 wavevectors, with the long-ranged forces of the Born charges. A mode's diffusivity sums its couplings to the others by the heat flux, and we gave that sum's delta function a Gaussian's standard deviation of 1 meV, which is four spacings of the lower half of the modes. The modes have Bose–Einstein statistics, and the structure is frozen at every temperature. Anharmonicity, the long free paths of sound waves, any electrons' heat and a film's interfaces are left out.", "known_error": "It usually reads low, and it failed its check on films. For about 55 bulk oxide glasses at room temperature, it gave a median 0.8 of the measured value, and 0.65 to 1.1 for eight in ten. About a quarter of those were measured as diffusivities, which we multiplied by our own heat capacities. For 19 oxide and nitride films the median was 0.8 too, but that range was 0.5 to 1.6, and it predicted the changes between one laboratory's films no better than assuming none. In–Zn and In–Ga–Zn oxides read 0.45 to 0.75, and no oxide of Hf or Zr could be checked. Other temperatures are nearly unchecked, and the cold values can be much lower still, as Si₃N₄'s was at 100 K.", "at_300_k_w_per_m_k": 0.422, "along_x_y_and_z_at_300_k_w_per_m_k": [0.439, 0.406, 0.421], "by_temperature_w_per_m_k": {"100 K": 0.273, "150 K": 0.334, "200 K": 0.373, "250 K": 0.401, "300 K": 0.422, "400 K": 0.451, "500 K": 0.47, "600 K": 0.482}}, "dielectric_response": {"method": "Perturbation theory in r²SCAN+rVV10 by our DFT code, on a shifted 2×2×2 mesh, with the ions' part from the harmonic modes at Γ. One soft mode can dominate that part in a cell.", "known_error": "These weren't themselves checked against measurements. In 356 oxide cells both constants were a median 2% above those of a method in VASP, whose static constant erred by about 25% against measured oxides. That one was 1.6 to 1.8 times too high for five of nine films with much La or Zr, and only 0.4 to 0.6 of the four highest measured constants, those of Nb₂O₅, SrTa₂O₆, LaLuO₃ and a bismuth borate.", "electronic_dielectric_constant": 3.34, "static_dielectric_constant": 12.5, "mean_born_charges_e": {"Ba": 2.75, "Bi": 3.79, "O": -2.02, "Si": 3.16}}, "run_times": ["r²SCAN+rVV10 relaxation, perturbation theory with a field and Allen–Feldman sums in our DFT code (101 atoms): 650 s on 16 vCPUs (AMD EPYC)."]}